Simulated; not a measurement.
{"what": "The passage of one Kr atom from the gas through monolayer h-BN with a ten-atom hole (two fused rings) whose 8 rim atoms each carry one H.", "series": ["Gases through monolayer h-BN with a ten-atom hole (two fused rings) whose 8 rim atoms each carry one H (the gas changes)", "Kr through openings in monolayer h-BN (the opening changes)", "Kr through sheets with a ten-atom hole (two fused rings) whose 8 rim atoms each carry one H (the sheet changes)"], "method": "Plane-wave PAW DFT in VASP 6.6.1, with Gaussian smearing of 0.01 eV, and a correction of the energy for the cell's dipole. Structures, and every value that names no other method, are from r²SCAN+rVV10 on Γ alone, at its own lattice constant. Structures, paths and vibrations are on quicker settings (450 eV, coarser grids and softer datasets), and the values under energies are single points at 500 eV. At each minimum and top the next lower total moment was tried too. So was the next higher, if the free guest and the empty sheet have that much, if moments were opposed, or if the gap for turning a spin was under 1.2 eV. Where a low-lying state had two or more unpaired electrons on separate atoms, one start with those opposed was tried as well. The values of HSE06+D3(BJ), rev-vdW-DF2, RPBE+D3(0) are single points at those structures, from r²SCAN+rVV10's lowest spin state and any of another total within 0.4 eV, and not their own minima or saddles. D3 is added by the library dftd3, with no three-body term. The periodic cell is neutral, with one guest, and the sheet free-standing, with no substrate or field. Spin is collinear, with no spin–orbit coupling. Energies are static, with no zero-point or thermal terms, except where they say so.", "search": "The learned potential PET-MAD-S 1.6 proposed the structures. It relaxed the gas from 36 random places and turns within the sheet, each at a fixed height and within 3.3 Å of the defect's middle, and from ten above it. From 1 of the lowest of those in which the gas and the sheet stayed whole, it pulled the gas out to both sides, which gave 1 whole way through. r²SCAN+rVV10 followed the lowest from end to end, by our own optimiser: each image was relaxed across the path, with a spring to its proposed place, and the saddles of any highest humps were then converged with no spring. A saddle's order was tested only in the gas's own vibrations. Minima were relaxed in r²SCAN+rVV10 with every atom free and the cell fixed. No way was tried on which the gas comes out in pieces or changes atoms with the sheet, and reactions weren't searched for, so a lower route or minimum may exist.", "lab_check": "This kind missed four of its five marks against measurements, in r²SCAN+rVV10, one of them only for want of two rates. The barriers out of bilayer silica's cage for Ar, Kr and Xe are 1% under, 11% over and 22% over those that we infer from release temperatures on Ru (Zhong et al., Adv. Funct. Mater. 29, 1806583), so their rise from Ar to Xe is 57% too steep. Ten wells on graphene are 19% deeper in all than values scaled from graphite's, and neon's twice as deep. Three wells' heights are within 4%. Of twelve measured limits on rates through perfect sheets, ten are met, and for two we have no rate. We found no measured barrier for a known vacancy, boundary or hole, so those are unchecked.", "known_errors": "The search can miss a lower path or minimum. Eight random cases were searched again, harder and from another seed: seven gave the same within 2 meV, and one a top 16% higher. In cells 1.8 times as large, three cases on graphene and h-BN had tops and wells within 7%. The other functionals are at the main one's lattice constant, so part of their spread is strain. In graphene and h-BN, RPBE gains about 0.8 eV for each Å by which the sheet's bonds lengthen in all, which can be most of a low barrier, and rev-vdW-DF2 a third of that. On the chalcogenides that turns the relaxations' noise into up to 0.01 eV, or all of helium's well. ", "definitions": "Energies count from the free, relaxed gas and the empty sheet, unless they say otherwise. The path runs from above the sheet to below it. A height is that of the gas's centre of mass over the sheet's middle plane, as that lies about the opening. A well is a minimum in which the gas is whole, and none of its atoms lies within 1.2 times their covalent radii's sum of one of the sheet's. A minimum that fails that test counts as bonded, but for a noble gas's. The energy that is simply called the well's is that of the lowest before the path's first hump, or where the faces are alike or, as here, a flat sheet buckles by under 0.3 Å, of any deeper one after its last, whose mirror image would come first. One within the opening is any between the first and last humps, and can lie outside the sheet. The contacts are the shortest, and the tightest for the atoms' covalent radii, and needn't be whole shells. An element's widening is the mean move, away from the gas and within the sheet's plane, of its atom that is nearest to the gas and any up to 0.3 Å further.", "empty_sheet": {"cell": "B43N43H8", "lattice_constant_A": 2.498, "faces_are_alike": false, "widest_straight_channel_radius_to_the_nuclei_A": 2.17, "buckling_A": 0.24, "cell_moment_muB": 0, "gap_between_the_cells_levels_at_Γ_eV": {"r²SCAN+rVV10": 4.91, "HSE06+D3(BJ)": 5.62}, "about": "This is the lowest form that was found from starts near the plain cut. One whose atoms have hopped to other sites could be lower.", "largest_move_as_the_opening_relaxed_A": 0.45}, "free_gas": {"moment_muB": 0}, "energies": {"top_over_the_free_gas_eV": {"r²SCAN+rVV10": 0.37, "HSE06+D3(BJ)": 0.48, "rev-vdW-DF2": 0.28, "RPBE+D3(0)": 0.1}, "well_over_the_free_gas_eV": {"r²SCAN+rVV10": -0.125, "HSE06+D3(BJ)": -0.123, "rev-vdW-DF2": -0.122, "RPBE+D3(0)": -0.132}, "well_after_the_top_over_the_free_gas_eV": {"r²SCAN+rVV10": -0.123, "HSE06+D3(BJ)": -0.108, "rev-vdW-DF2": -0.14, "RPBE+D3(0)": -0.177}, "top_over_the_well_eV": {"r²SCAN+rVV10": 0.49, "HSE06+D3(BJ)": 0.6, "rev-vdW-DF2": 0.4, "RPBE+D3(0)": 0.23}}, "agreement": {"top_over_the_free_gas": "The 4 functionals span 0.38 eV (103% of r²SCAN+rVV10's value), and agree on the sign.", "well_over_the_free_gas": "The 4 functionals span 0.010 eV (8% of r²SCAN+rVV10's value), and agree on the sign.", "note": "At the top the sheet's bonds are 0.51 Å longer in all than when it is empty. By a fit across our cases, that alone lowers RPBE+D3(0)'s value by about 0.4 eV, as the sheet isn't at its own lattice constant, so the spread here isn't that of the fully relaxed methods."}, "the_gas's_vibrations_per_cm": {"about": "Harmonic, with the sheet held still, and negative where imaginary. Those under about 100 are within the noise.", "at_the_top": [79, 107], "along_the_path": -37}, "what_zero_point_energy_would_add_to_the_top_eV": 0.012, "rates": {"about": "Passages a second through one opening, from the gas at 1 bar, by harmonic transition-state theory with no tunnelling: the prefactor times exp(−top/kT). The prefactor has the ideal gas's free energy, and its vibrations and zero-point energy, free and at the top, with the sheet held still and soft or imaginary modes taken as at least 50 cm⁻¹. It counts one saddle, however many alike there are, and assumes that the opening is empty, so it's rough, by a factor of ten or more. A method whose rate would exceed that at which the gas arrives at the channel is left out.", "at_25_C": {"the_gas's_entropy_J_per_mol_K": 164, "log10_of_arrivals_per_s": 8.4, "log10_of_the_prefactor_per_s": 6.0, "log10_of_the_rate_per_s": {"r²SCAN+rVV10": -0.2, "HSE06+D3(BJ)": -2.1, "rev-vdW-DF2": 1.3, "RPBE+D3(0)": 4.3}, "spread_in_decades": 6.4}, "at_400_C": {"the_gas's_entropy_J_per_mol_K": 181, "log10_of_arrivals_per_s": 8.2, "log10_of_the_prefactor_per_s": 6.2, "log10_of_the_rate_per_s": {"r²SCAN+rVV10": 3.4, "HSE06+D3(BJ)": 2.6, "rev-vdW-DF2": 4.1, "RPBE+D3(0)": 5.4}, "spread_in_decades": 2.8}}, "well_before_the_top": {"height_A": 2.36, "from_the_axis_A": 0.62, "closest_contacts_A": ["Kr to H 3.22", "Kr to H 3.22", "Kr to N 3.71", "Kr to N 3.72", "Kr to H 3.39", "Kr to H 3.40"], "bader_charge_e": 0.0, "largest_move_of_a_sheet_atom_A": 0.29, "cell_moment_muB": 0, "gap_between_the_cells_levels_at_Γ_eV": {"r²SCAN+rVV10": 4.91, "HSE06+D3(BJ)": 5.63}}, "well_after_the_top": {"height_A": -2.23, "from_the_axis_A": 0.28, "closest_contacts_A": ["Kr to H 3.08", "Kr to H 3.11", "Kr to H 3.34", "Kr to H 3.36", "Kr to B 3.92", "Kr to B 3.94"], "bader_charge_e": 0.0, "largest_move_of_a_sheet_atom_A": 0.52, "cell_moment_muB": 0, "gap_between_the_cells_levels_at_Γ_eV": {"r²SCAN+rVV10": 4.92, "HSE06+D3(BJ)": 5.63}}, "top_of_the_path": {"height_A": 0.17, "from_the_axis_A": 0.16, "closest_contacts_A": ["Kr to H 2.60", "Kr to H 2.61", "Kr to H 2.74", "Kr to H 2.74", "Kr to H 2.90", "Kr to N 3.31"], "bader_charge_e": 0.0, "widening_A": {"H": 0.16, "N": 0.08}, "largest_move_of_a_sheet_atom_A": 1.43, "cell_moment_muB": 0, "gap_between_the_cells_levels_at_Γ_eV": {"r²SCAN+rVV10": 4.9, "HSE06+D3(BJ)": 5.62}, "energy_of_deforming_the_sheet_alone_eV": 0.27}, "path": {"about": "In r²SCAN+rVV10 on the quicker settings, with the smearing's entropy. Here energies count from the first image, in which the gas is already near the sheet, at about -0.08 eV from the free gas. The images include the saddles that were climbed. The others are only roughly relaxed, on springs, and can lie a few per cent over those. Of two humps that mirror each other only one was climbed.", "images_height_A": [3.14, 2.62, 2.1, 1.6, 1.14, 0.68, 0.17, -0.23, -0.7, -1.19, -1.67, -2.14, -2.65, -3.17], "images_eV": [0.0, -0.03, -0.04, 0.04, 0.19, 0.34, 0.4, 0.36, 0.24, 0.09, -0.01, -0.04, -0.02, 0.01], "saddles": [{"height_A": 0.17, "eV": 0.4}]}, "structures": {"about": "Cartesian positions in Å, from r²SCAN+rVV10, of the guest and then of 30 of the sheet's atoms about its way.", "cell": [[14.99, 8.654, 0.0], [-14.99, 8.654, 0.0], [0.0, 0.0, 14.0]], "empty": ["B 3.13 -1.81 -0.07", "N 4.38 -2.53 -0.04", "N 3.16 -0.39 -0.11", "B 4.37 0.36 -0.10", "N -3.14 1.81 0.05", "B -1.90 2.53 0.03", "N -1.88 3.96 0.00", "B -0.63 4.69 -0.02", "N 0.62 4.03 -0.05", "B 3.15 2.55 -0.13", "N 4.37 1.81 -0.11", "N 3.13 3.97 -0.09", "B -3.13 -3.97 0.08", "N -1.87 -4.70 0.07", "B -0.63 -4.00 0.05", "N 0.62 -4.69 0.02", "B 1.87 -3.96 -0.01", "N 1.91 -2.54 -0.06", "B -4.38 -1.80 0.08", "N -3.18 -2.55 0.11", "N -4.37 -0.35 0.08", "B -3.14 0.38 0.07", "H -0.63 -2.80 0.07", "H -2.31 -2.05 0.13", "H -2.08 -0.18 0.08", "H -0.88 1.89 0.03", "H 0.62 3.02 -0.07", "H 2.11 1.95 -0.18", "H 2.29 0.12 -0.13", "H 1.04 -2.04 -0.07"], "well_before_the_top": ["Kr 0.55 -0.28 2.30", "B 3.14 -1.81 -0.28", "N 4.39 -2.53 -0.19", "N 3.17 -0.39 -0.33", "B 4.37 0.36 -0.21", "N -3.14 1.81 0.13", "B -1.90 2.53 0.13", "N -1.88 3.96 0.11", "B -0.63 4.69 0.09", "N 0.62 4.02 0.08", "B 3.15 2.54 -0.10", "N 4.37 1.81 -0.14", "N 3.13 3.97 -0.02", "B -3.13 -3.97 0.08", "N -1.87 -4.69 0.03", "B -0.63 -4.00 -0.05", "N 0.62 -4.69 -0.10", "B 1.87 -3.96 -0.18", "N 1.92 -2.55 -0.31", "B -4.38 -1.80 0.12", "N -3.17 -2.55 0.14", "N -4.37 -0.35 0.13", "B -3.14 0.38 0.14", "H -0.63 -2.80 -0.08", "H -2.30 -2.05 0.15", "H -2.08 -0.18 0.15", "H -0.89 1.89 0.13", "H 0.62 3.02 0.09", "H 2.11 1.95 -0.14", "H 2.30 0.11 -0.38", "H 1.05 -2.05 -0.35"], "well_after_the_top": ["Kr -0.26 0.11 -2.22", "B 3.14 -1.81 -0.36", "N 4.39 -2.53 -0.26", "N 3.17 -0.39 -0.40", "B 4.37 0.36 -0.28", "N -3.15 1.82 0.38", "B -1.91 2.54 0.41", "N -1.88 3.96 0.28", "B -0.63 4.69 0.20", "N 0.62 4.02 0.16", "B 3.15 2.54 -0.15", "N 4.37 1.81 -0.20", "N 3.13 3.97 -0.04", "B -3.13 -3.97 0.05", "N -1.87 -4.69 -0.04", "B -0.63 -4.00 -0.14", "N 0.62 -4.69 -0.20", "B 1.87 -3.97 -0.27", "N 1.92 -2.55 -0.40", "B -4.38 -1.80 0.20", "N -3.17 -2.55 0.16", "N -4.37 -0.35 0.28", "B -3.15 0.38 0.41", "H -0.63 -2.80 -0.18", "H -2.30 -2.05 0.20", "H -2.10 -0.18 0.55", "H -0.90 1.91 0.55", "H 0.62 3.02 0.20", "H 2.11 1.95 -0.20", "H 2.30 0.11 -0.45", "H 1.05 -2.05 -0.44"], "top_of_the_path": ["Kr 0.14 -0.09 0.19", "B 3.18 -1.84 -0.83", "N 4.41 -2.55 -0.55", "N 3.24 -0.41 -0.94", "B 4.40 0.35 -0.62", "N -3.20 1.85 0.86", "B -1.98 2.60 0.99", "N -1.90 3.98 0.60", "B -0.64 4.69 0.42", "N 0.62 4.01 0.34", "B 3.15 2.54 -0.34", "N 4.38 1.81 -0.44", "N 3.12 3.95 -0.08", "B -3.11 -3.95 0.11", "N -1.86 -4.67 -0.08", "B -0.62 -4.00 -0.34", "N 0.62 -4.70 -0.45", "B 1.90 -3.99 -0.62", "N 1.98 -2.60 -0.94", "B -4.38 -1.79 0.43", "N -3.16 -2.54 0.34", "N -4.40 -0.34 0.61", "B -3.24 0.41 1.00", "H -0.64 -2.81 -0.47", "H -2.29 -2.04 0.41", "H -2.29 -0.15 1.45", "H -1.01 2.06 1.44", "H 0.62 3.00 0.41", "H 2.11 1.96 -0.47", "H 2.39 0.10 -1.11", "H 1.11 -2.12 -1.12"]}, "run_times": ["r²SCAN+rVV10 relaxations of the perfect sheet's unit in VASP, at eight lattice constants (2 atoms): 412 s on 8 vCPUs (AMD EPYC).", "starting structures, relaxed by the learned potential PET-MAD-S 1.6, 2 runs (94 atoms): 77 to 302 s each on 4 vCPUs (AMD EPYC, Intel Xeon).", "r²SCAN+rVV10 relaxation in VASP, with any trials of other spin states, 10 runs (94 to 95 atoms): 409 to 3,980 s each on 16 vCPUs (AMD EPYC, Intel Xeon).", "a search for resting places and paths, by the learned potential PET-MAD-S 1.6 (95 atoms): 281 s on 8 vCPUs (Intel Xeon).", "r²SCAN+rVV10 relaxation of one image across its path, in VASP, 14 runs (95 atoms): 259 to 617 s each on 16 vCPUs (AMD EPYC, Intel Xeon).", "r²SCAN+rVV10 search for a saddle in VASP, with the guest's vibrations and any trials of other spin states there (95 atoms): 1,358 s on 16 vCPUs (AMD EPYC).", "single points in VASP, with any trials of other spin states, by r²SCAN+rVV10, rev-vdW-DF2, RPBE+D3(0), 4 runs (94 to 95 atoms): 732 to 1,345 s each on 16 vCPUs (AMD EPYC).", "single points in VASP, with any trials of other spin states, by r²SCAN+rVV10, HSE06+D3(BJ), 4 runs (94 to 95 atoms): 441 to 678 s each on 32 vCPUs (AMD EPYC, Intel Xeon).", "single points in VASP, with any trials of other spin states, by r²SCAN+rVV10 (94 atoms): 252 s on 16 vCPUs (AMD EPYC).", "single points in VASP, with any trials of other spin states, by r²SCAN+rVV10, rev-vdW-DF2, RPBE+D3(0) (1 atoms): 149 s on 8 vCPUs (AMD EPYC).", "single points in VASP, with any trials of other spin states, by r²SCAN+rVV10, HSE06+D3(BJ) (1 atoms): 102 s on 8 vCPUs (AMD EPYC).", "single points in VASP, with any trials of other spin states, by r²SCAN+rVV10 (1 atoms): 73 s on 8 vCPUs (AMD EPYC)."]}